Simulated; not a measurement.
{"material": "ZrSi on 3C-SiC(001)", "family": "contacts to silicon carbide", "design": {"semiconductor": "3C-SiC", "face": "(001)", "contact": "ZrSi"}, "name": "ZrSi on 3C-SiC(001)", "semiconductor": "3C-SiC", "semiconductor_face": "(001)", "contact": "ZrSi", "contact_structure": "FeB type", "contact_space_group": "Pnma", "spin": "none, so any magnetic order is left out", "terminating_element": null, "segregated_element": null, "method": "Periodic cells of alternating semiconductor and contact, each with two interfaces and its own orientation of the contact, which takes the strain. The learned potential PET-MAD chose each cell's endings and arrangement. Our DFT code then relaxed all but the semiconductor's middle in r²SCAN (PAW, 480 eV). A barrier joins r²SCAN's Fermi level to the bulk's HSE06 band edges through the electrostatic potential in that middle, with spin–orbit coupling in the valence edge. It and the interface energy are means of the cell's two interfaces. The interface energy is against the bulk semiconductor and the strained contact, whose strain energy is the learned potential's, at the chemical potentials given, which are in the middle of any range that is left free, and against the pure element for any added atoms. That with no reservoir has each cell at the potentials that favour it least, of those that the two crystals allow. A relaxation has settled once its forces are under 0.12 eV/Å and the next step promises under 0.03 eV, or once they are under 0.35 eV/Å and two steps have gained under 0.03 eV.", "check_against_measurements": {"summary": "This method failed its comparison with measurements on such contacts. Against 8 published barriers of cleanly laid or reacted contacts on bare 6H-SiC, it was 0.39 eV off (root mean square), and 0.18 eV too high on average. Seven more, on oxygen-covered 3C-SiC, were 0.71 eV too low. Over all 15, the difference between two contacts was 0.51 eV off, which is worse than the 0.41 eV of predicting none, and had the right sign in only 12 of 23 pairs that differ by 0.2 eV or more. Most compounds, and interface energies, are unchecked. The calculated gaps are 0.11 to 0.14 eV under the measured ones in Hara's thesis (Kyoto University). So these values are this method's, and aren't known to be a real contact's.", "properties": {}}, "notes": ["with one cell, the barrier is that of the arrangement found, and another search could give a different one", "every interface is clean and at 0 K; the search lets the outer 3 to 4 Å of each crystal mix, which for a reactive metal can take up most or all of the contact, as that may be only 11 Å thick", "the search is short and can miss the lowest arrangement, and the barriers have no image lowering or band bending", "the k-mesh is shifted to leave out the zone's centre, so states at a band's very edge aren't sampled; a negative barrier means that the Fermi level lies in the band, and its size is rough", "VASP supplied the band edges' small steps from the k-mesh to the true extrema, and the spin–orbit shift"], "electron_barrier_eV": 0.33, "hole_barrier_eV": 1.89, "hse06_band_gap_eV": 2.22, "interface_energy_J_per_m2": 2.31, "interface_energy_with_no_reservoir_J_per_m2": 2.43, "values_are": "means over the cells", "cells_without_a_result": 0, "barrier_standard_error_eV": 0.27, "barrier_standard_error_is": "from the 0.27 eV by which such a contact's cells usually scatter", "chemical_potentials_against_the_elements_eV": {"Si": -0.36, "C": -0.36, "Zr": -1.62}, "cells": [{"contact_face": "(011)", "contact_strains_percent": [5.4, -1.8], "area_angstrom2": 47.4, "formula": "C51Si69Zr16", "electron_barrier_eV": 0.33, "hole_barrier_eV": 1.89, "interface_energy_J_per_m2": 2.31, "k_mesh": [4, 4, 1], "largest_force_eV_per_angstrom": 0.053, "relaxation_settled": true, "thickest_mixed_layer_angstrom": 0.0, "contact_atoms": 30, "contact_atoms_over_3.6_angstrom_from_the_semiconductors": 18, "structure_from_the_learned_potential": {"lattice_angstrom": [[3.079, 6.157, 0.0], [-6.157, 3.079, 0.0], [-2.011, -1.787, 35.658]], "species": ["Si", "Si", "Si", "Si", "Zr", "Zr", "Zr", "Zr", "Si", "Si", "Si", "Si", "Si", "C", "C", "C", "C", "C", "Si", "Si", "Si", "Si", "Si", "C", "C", "C", "C", "C", "Si", "Si", "Si", "Si", "Si", "C", "C", "C", "C", "C", "Si", "Si", "Si", "Si", "Si", "C", "C", "C", "C", "C", "Si", "Si", "Si", "Si", "Si", "C", "C", "C", "C", "C", "Si", "Si", "Si", "Si", "Si", "C", "C", "C", "C", "C", "Si", "Si", "Si", "Si", "Si", "C", "C", "C", "C", "C", "Si", "Si", "Si", "Si", "Si", "C", "C", "C", "C", "C", "Si", "Si", "Si", "Si", "Si", "C", "C", "C", "C", "C", "Si", "Si", "Si", "Si", "Si", "C", "C", "C", "C", "C", "Si", "Si", "Si", "Si", "Si", "C", "Si", "Si", "Zr", "Zr", "Zr", "Zr", "Si", "Si", "Si", "Si", "Zr", "Zr", "Zr", "Zr", "Si", "Si", "Si", "Si", "Zr", "Zr", "Zr", "Zr"], "cartesian_positions_angstrom": [[0.689, 4.995, -14.238], [-4.484, 3.75, -14.222], [-1.723, 1.287, -13.432], [-2.792, 5.65, -13.382], [-3.202, 8.228, -12.798], [0.518, 2.624, -12.647], [-3.155, 3.166, -11.995], [-0.343, 5.993, -11.903], [-1.295, 1.611, -10.411], [-1.889, 7.747, -10.392], [1.697, 4.606, -10.363], [-4.777, 4.67, -10.309], [-1.643, 4.484, -10.249], [-1.543, 6.161, -9.35], [1.531, 6.188, -9.312], [-4.62, 3.082, -9.278], [-4.612, 6.183, -9.221], [-1.528, 3.026, -9.144], [-0.004, 6.185, -8.216], [-3.073, 6.148, -8.18], [3.068, 6.168, -8.176], [-3.094, 3.056, -8.15], [0.019, 3.093, -8.121], [0.002, 4.655, -7.094], [-3.073, 7.698, -7.099], [-3.077, 4.616, -7.088], [-0.018, 7.684, -7.082], [0.006, 1.535, -7.072], [1.541, 4.628, -5.995], [-1.537, 4.625, -5.992], [-1.543, 1.537, -5.989], [-1.546, 7.694, -5.985], [-4.614, 4.617, -5.983], [-4.616, 3.077, -4.9], [1.538, 3.084, -4.907], [1.54, 6.159, -4.901], [-1.539, 3.081, -4.908], [-1.543, 6.158, -4.899], [0.0, 6.157, -3.81], [-3.079, 3.079, -3.81], [-3.079, 6.157, -3.81], [0.0, 0.0, -3.81], [0.0, 3.079, -3.81], [-3.079, 1.539, -2.721], [-3.079, 4.618, -2.721], [-3.079, 7.696, -2.721], [0.0, 1.539, -2.721], [0.0, 4.618, -2.721], [1.539, 4.618, -1.633], [-1.539, 1.539, -1.633], [-1.539, 4.618, -1.633], [-1.539, 7.696, -1.633], [-4.618, 4.618, -1.633], [1.539, 6.157, -0.544], [-1.539, 3.079, -0.544], [-1.539, 6.157, -0.544], [-4.618, 3.079, -0.544], [1.539, 3.079, -0.544], [-3.079, 6.157, 0.544], [0.0, 0.0, 0.544], [0.0, 3.079, 0.544], [0.0, 6.157, 0.544], [-3.079, 3.079, 0.544], [-3.079, 7.696, 1.633], [0.0, 1.539, 1.633], [0.0, 4.618, 1.633], [-3.079, 1.539, 1.633], [-3.079, 4.618, 1.633], [-1.539, 4.618, 2.721], [-1.539, 7.696, 2.721], [-4.618, 4.618, 2.721], [1.539, 4.618, 2.721], [-1.539, 1.539, 2.721], [-1.539, 6.157, 3.81], [-4.618, 3.079, 3.81], [1.539, 3.079, 3.81], [1.539, 6.157, 3.81], [-1.539, 3.079, 3.81], [-0.001, 3.077, 4.901], [0.001, 6.152, 4.898], [-3.078, 3.075, 4.896], [-3.079, 6.158, 4.895], [0.0, 0.002, 4.898], [-3.079, 4.617, 5.982], [-3.076, 7.699, 5.988], [0.002, 7.689, 5.988], [0.001, 4.614, 5.996], [-0.002, 1.539, 5.998], [-1.535, 7.691, 7.073], [-1.548, 4.618, 7.074], [-4.61, 4.615, 7.076], [1.547, 4.615, 7.082], [-1.545, 1.532, 7.088], [-4.616, 3.07, 8.163], [-1.557, 3.083, 8.167], [-1.544, 6.157, 8.171], [-4.586, 6.153, 8.172], [1.53, 6.144, 8.193], [0.01, 3.088, 9.209], [-3.062, 9.218, 9.252], [-3.098, 3.08, 9.266], [-0.029, 6.136, 9.276], [-3.048, 6.156, 9.292], [0.013, 1.548, 10.257], [-0.004, 4.584, 10.342], [-0.031, 7.7, 10.362], [-3.051, 4.604, 10.404], [-3.067, 7.696, 10.406], [-1.508, 1.46, 11.339], [-4.647, 4.907, 11.364], [-1.501, 4.277, 11.495], [1.516, 4.714, 11.516], [-1.542, 7.732, 11.513], [-1.414, 2.768, 12.667], [-0.927, 5.863, 13.041], [-4.971, 3.404, 13.085], [0.77, 3.188, 13.723], [1.572, 6.744, 13.83], [-2.563, 3.823, 14.446], [-2.079, 7.431, 14.716], [-0.32, 5.149, 15.334], [-5.428, 3.948, 15.389], [-3.881, 5.774, 16.024], [-2.823, 1.491, 16.052], [-0.506, 2.787, 16.86], [1.956, 5.408, 16.838], [-1.612, 5.94, 17.602], [-4.075, 3.329, 17.631], [0.726, 7.291, 18.412], [-4.403, 6.001, 18.403], [-1.806, 3.532, 19.108], [-2.812, 7.892, 19.111], [0.523, 4.88, 19.873], [-0.052, 1.33, 19.912], [-3.666, 1.886, 20.7], [-2.996, 5.431, 20.683]]}, "structure_relaxed_in_r2scan": {"lattice_angstrom": [[3.079, 6.157, 0.0], [-6.157, 3.079, 0.0], [-2.063, -1.737, 35.709]], "species": ["Si", "Si", "Si", "Si", "Zr", "Zr", "Zr", "Zr", "Si", "Si", "Si", "Si", "Si", "C", "C", "C", "C", "C", "Si", "Si", "Si", "Si", "Si", "C", "C", "C", "C", "C", "Si", "Si", "Si", "Si", "Si", "C", "C", "C", "C", "C", "Si", "Si", "Si", "Si", "Si", "C", "C", "C", "C", "C", "Si", "Si", "Si", "Si", "Si", "C", "C", "C", "C", "C", "Si", "Si", "Si", "Si", "Si", "C", "C", "C", "C", "C", "Si", "Si", "Si", "Si", "Si", "C", "C", "C", "C", "C", "Si", "Si", "Si", "Si", "Si", "C", "C", "C", "C", "C", "Si", "Si", "Si", "Si", "Si", "C", "C", "C", "C", "C", "Si", "Si", "Si", "Si", "Si", "C", "C", "C", "C", "C", "Si", "Si", "Si", "Si", "Si", "C", "Si", "Si", "Zr", "Zr", "Zr", "Zr", "Si", "Si", "Si", "Si", "Zr", "Zr", "Zr", "Zr", "Si", "Si", "Si", "Si", "Zr", "Zr", "Zr", "Zr"], "cartesian_positions_angstrom": [[0.771, 4.99, -14.276], [-4.418, 3.734, -14.281], [-1.698, 1.193, -13.554], [-2.741, 5.638, -13.436], [-3.112, 8.222, -12.825], [0.51, 2.533, -12.698], [-3.048, 3.165, -12.087], [-0.312, 5.928, -11.963], [-1.311, 1.608, -10.422], [-1.808, 7.764, -10.392], [1.696, 4.598, -10.406], [-4.617, 4.607, -10.333], [-1.758, 4.52, -10.252], [-1.538, 6.17, -9.332], [1.554, 6.183, -9.314], [-4.634, 3.069, -9.217], [-4.596, 6.166, -9.244], [-1.541, 3.042, -9.165], [0.01, 6.177, -8.221], [-3.076, 6.154, -8.172], [3.066, 6.163, -8.159], [-3.09, 3.045, -8.136], [0.022, 3.09, -8.156], [0.007, 4.643, -7.098], [-3.079, 7.693, -7.08], [-3.074, 4.614, -7.08], [-0.009, 7.673, -7.067], [0.005, 1.543, -7.07], [1.538, 4.622, -5.993], [-1.534, 4.622, -5.997], [-1.539, 1.537, -5.987], [-1.542, 7.688, -5.984], [-4.613, 4.618, -5.985], [-4.616, 3.076, -4.899], [1.536, 3.082, -4.9], [1.541, 6.156, -4.897], [-1.538, 3.081, -4.904], [-1.542, 6.153, -4.896], [0.0, 6.157, -3.81], [-3.079, 3.079, -3.81], [-3.079, 6.157, -3.81], [0.0, 0.0, -3.81], [0.0, 3.079, -3.81], [-3.079, 1.539, -2.721], [-3.079, 4.618, -2.721], [-3.079, 7.696, -2.721], [0.0, 1.539, -2.721], [0.0, 4.618, -2.721], [1.539, 4.618, -1.633], [-1.539, 1.539, -1.633], [-1.539, 4.618, -1.633], [-1.539, 7.696, -1.633], [-4.618, 4.618, -1.633], [1.539, 6.157, -0.544], [-1.539, 3.079, -0.544], [-1.539, 6.157, -0.544], [-4.618, 3.079, -0.544], [1.539, 3.079, -0.544], [-3.079, 6.157, 0.544], [0.0, 0.0, 0.544], [0.0, 3.079, 0.544], [0.0, 6.157, 0.544], [-3.079, 3.079, 0.544], [-3.079, 7.696, 1.633], [0.0, 1.539, 1.633], [0.0, 4.618, 1.633], [-3.079, 1.539, 1.633], [-3.079, 4.618, 1.633], [-1.539, 4.618, 2.721], [-1.539, 7.696, 2.721], [-4.618, 4.618, 2.721], [1.539, 4.618, 2.721], [-1.539, 1.539, 2.721], [-1.539, 6.157, 3.81], [-4.618, 3.079, 3.81], [1.539, 3.079, 3.81], [1.539, 6.157, 3.81], [-1.539, 3.079, 3.81], [-0.001, 3.078, 4.902], [0.001, 6.152, 4.899], [-3.078, 3.076, 4.897], [-3.08, 6.16, 4.897], [0.001, 0.003, 4.9], [-3.08, 4.619, 5.978], [-3.078, 7.702, 5.986], [0.002, 7.69, 5.985], [0.0, 4.614, 5.995], [-0.002, 1.54, 5.997], [-1.535, 7.693, 7.071], [-1.55, 4.622, 7.073], [-4.609, 4.619, 7.074], [1.545, 4.618, 7.083], [-1.547, 1.535, 7.087], [-4.612, 3.073, 8.152], [-1.555, 3.087, 8.161], [-1.543, 6.16, 8.167], [-4.587, 6.156, 8.168], [1.525, 6.15, 8.188], [0.01, 3.096, 9.206], [-3.062, 9.224, 9.238], [-3.098, 3.081, 9.26], [-0.034, 6.137, 9.283], [-3.048, 6.163, 9.29], [0.012, 1.551, 10.24], [-0.001, 4.58, 10.343], [-0.036, 7.709, 10.369], [-3.047, 4.604, 10.391], [-3.073, 7.711, 10.392], [-1.5, 1.443, 11.334], [-4.645, 4.878, 11.341], [-1.502, 4.279, 11.502], [1.53, 4.737, 11.516], [-1.564, 7.763, 11.526], [-1.408, 2.756, 12.673], [-0.963, 5.857, 13.035], [-4.98, 3.428, 13.084], [0.771, 3.134, 13.7], [1.546, 6.706, 13.8], [-2.572, 3.743, 14.435], [-2.099, 7.434, 14.689], [-0.339, 5.13, 15.29], [-5.468, 3.918, 15.376], [-3.863, 5.765, 16.008], [-2.834, 1.48, 16.029], [-0.506, 2.786, 16.825], [1.947, 5.376, 16.811], [-1.6, 5.938, 17.583], [-4.083, 3.338, 17.595], [0.736, 7.284, 18.382], [-4.415, 6.005, 18.379], [-1.81, 3.569, 19.089], [-2.789, 7.92, 19.099], [0.534, 4.901, 19.854], [-0.051, 1.353, 19.894], [-3.626, 1.882, 20.699], [-3.017, 5.475, 20.673]]}}], "notes_on_the_results": {"notes": ["the search could add or remove atoms at the chemical potentials given, as if from a reservoir, and the interface energy includes what that gained; had the two crystals been their only source, with pure elements left over, the same cells would give 2.43 J/m², or less if those elements reacted in turn"]}, "run_times": ["structure search with the learned potential PET-MAD, 2 runs (136 to 160 atoms): 697 to 835 s each on 16 vCPUs (AMD EPYC, Intel Xeon).", "r²SCAN relaxation in our DFT code (136 atoms): 129 s on 16 vCPUs (Intel Xeon).", "r²SCAN single point in our DFT code (136 atoms): 170 s on 16 vCPUs (AMD EPYC)."]}